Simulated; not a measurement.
{"step": "CH3CHOH* → CH2CHOH* + H*", "face": "Rh(111)", "about": "Part of a network of reactions for the thermal atomic layer deposition of Rh on itself. The slab was cut from the crystal at rev-vdW-DF2's lattice (a = 3.811 Å), and is 6.6 Å thick, with its lowest 50% of atoms held. In rev-vdW-DF2's tests of this slab with Cl, CO and an adatom, a finer k-mesh than the energies' moved an energy of adsorption by up to 0.01 eV (0.6%), a wider cell (where the site was the same) by 0.04 eV (2.1%), and more held layers by 0.06 eV (3.0%), where the percentages are of those energies' mean size. The clean slab has no moment in rev-vdW-DF2, but r²SCAN+rVV10 has a magnetic state that is 3 meV an atom lower, which isn't used.", "method": "Plane-wave PAW DFT in our DFT code. rev-vdW-DF2 made the structures and vibrations, from starts that learned potentials proposed, and r²SCAN+rVV10, optB88-vdW and RPBE are single points on those structures. optB88-vdW is close kin to rev-vdW-DF2, so their agreement shows little, and RPBE has no dispersion, so it binds large fragments too weakly. A star marks what is adsorbed. Each fragment is alone in its cell on a clean face, where a film that grows is crowded and rough. Energies are electronic, with no zero-point energy unless they say so. The slab is Rh64, with its lowest 32 atoms held, in a cell of 1.01 nm² by 25 Å, with a dipole correction. Its k-mesh is 2×2 shifted for structures and 3×3 shifted for energies, which are extrapolated from a Gaussian smearing of 0.2 eV. Each energy had a search for lower electronic states. rev-vdW-DF2's also tested for a magnet, and the other methods have spin only where it found one. Wavenumbers are with the slab held still, so by the reduced mass the stretch of a bond to one of its atoms is too low, by up to about half where that atom is much the lighter. Reactants and products are each at their lowest found, and apart, from runs that aren't among those timed here. Atoms count as bonded within 1.22 times the sum of their covalent radii plus 0.1 Å, and hollows of different stacking aren't told apart.", "search": "The learned potential PET-MAD began 18 scans and 40 guesses with the bonds half made, and refined the lowest, which it also tried at 24 other places. Another learned potential climbed from 32 copies of the lowest tops. DFT tried 4 of the lowest paths, and a lower one may exist. Moves between sites and conformers are taken to be faster than the step. One calculator jumped between all these structures, which is the likely cause of any warning on its trajectory's energy.", "known_errors": ["Against 15 barriers of small molecules on Ru, Rh, Ir and NiAl, derived from measurements (three are those of functionals that match molecular beams, one of them RPBE), the mean absolute error was 0.41 eV (46% of the mean size) in rev-vdW-DF2, 0.50 (55%) in r²SCAN+rVV10, 0.35 (39%) in optB88-vdW and 0.16 (18%) in RPBE. On average rev-vdW-DF2 put the 7 from the gas 0.56 eV (77%) too low, the 5 splittings on the surface 0.29 eV (31%) too low and the 3 recombinations 0.28 eV (22%) too high. In rev-vdW-DF2, 29 differences between them of over 0.2 eV (0.87 on average) were 58% off, and 86% had the right sign. So rev-vdW-DF2 missed our pass mark (0.2 eV and 25%, with differences under 50% off and 85% right in sign). RPBE met it. Trends between faces are barely tested. No measured case had a halogen, a precursor or a large ligand, or was on Mo or a silicide.", "A random 162 steps were searched again on PET-MAD alone, about three times as hard and from another seed. In rev-vdW-DF2 its top was over 0.1 eV lower (about 14% of a typical barrier) in 24, and that much higher in 11. Only 10 of the lower ones were converged saddles that lead to the products, and those were at most 0.5 eV lower.", "As a test of the program alone, VASP made r²SCAN+rVV10 single points on the same structures for 1099 steps of smaller fragments without spin. Its barriers differed from our DFT code's by a mean 0.004 eV (0.6% of their mean size), and by at most 0.03."], "outcome": "The top is a saddle that was converged on DFT's forces, with a negative curvature along its mode. DFT relaxations from its two sides gave the structures before and after it. Those could stop at 0.05 eV/Å, so either may be a shelf and no true minimum.", "top_above_the_reactants_eV": {"rev-vdW-DF2": 0.52, "r²SCAN+rVV10": 0.49, "optB88-vdW": 0.63, "RPBE": 0.73, "range": "0.24 eV, 41% of their mean size (0.14 eV without RPBE)"}, "reaction_energy_eV": {"rev-vdW-DF2": -0.2, "r²SCAN+rVV10": -0.27, "optB88-vdW": -0.1, "RPBE": 0.05, "range": "0.32 eV, 206% of their mean size (0.17 eV without RPBE)", "signs": "differ, but only by RPBE's"}, "rates": {"about": "By transition-state theory, at kT/h over the highest in free energy of the top and the two sides, with no tunnelling, diffusion or count of equivalent paths. Where two fragments meet, a constant is per site, and is to be multiplied by both coverages. The adsorbate's atoms vibrate harmonically on a rigid slab, with imaginary modes and those under 50 cm⁻¹ raised to that, which understates the entropy of what is loosely bound.", "°C": [200, 300, 400], "forward": {"rev-vdW-DF2_zero_point_change_to_the_top_eV": -0.15, "rev-vdW-DF2_prefactor_over_the_top_at_300_°C_per_s": "2.6e+12", "log10_rate_constant_per_s": {"rev-vdW-DF2": [8.5, 9.2, 9.7], "r²SCAN+rVV10": [8.7, 9.4, 9.9], "optB88-vdW": [7.3, 8.2, 8.9], "RPBE": [6.2, 7.3, 8.1], "range": [2.5, 2.1, 1.8], "range_without_RPBE": [1.4, 1.2, 1.0]}}, "backward": {"rev-vdW-DF2_zero_point_change_to_the_top_eV": 0.0, "rev-vdW-DF2_prefactor_over_the_top_at_300_°C_per_s": "1.3e+13", "log10_rate_constant_per_s": {"rev-vdW-DF2": [5.4, 6.8, 7.8], "r²SCAN+rVV10": [5.0, 6.4, 7.5], "optB88-vdW": [5.3, 6.7, 7.7], "RPBE": [5.8, 7.2, 8.1], "range": [0.8, 0.8, 0.6], "range_without_RPBE": [0.4, 0.4, 0.3]}}}, "in_rev-vdW-DF2": {"apart": {"CH3CHOH*": "C to 1 Rh; O to 1 Rh", "CH2CHOH*": "C to 1 Rh (×2); O to 1 Rh", "H*": "H to 3 Rh"}, "along_the_path": {"before": {"eV_against_the_top_on_the_structures_mesh": -0.47, "parting_C1–H2_Å": 1.11, "bonded": "C to 1 Rh; O to 1 Rh"}, "top": {"eV_against_the_top_on_the_structures_mesh": 0.0, "parting_C1–H2_Å": 1.5, "bonded": "C to 1 Rh (×2); H to 1 Rh; O to 1 Rh"}, "after": {"eV_against_the_top_on_the_structures_mesh": -0.64, "parting_C1–H2_Å": 2.52, "bonded": "C to 1 Rh (×2); H to 3 Rh; O to 1 Rh"}}, "at_the_top": {"bonds_to_the_slab_Å": {"C1–Rh(s)": [2.22], "H2–Rh(s)": [1.61], "C5–Rh(s)": [2.08], "O7–Rh(s)": [2.27]}, "own_bonds_Å": {"C1–H3": 1.1, "C1–H4": 1.1, "C1–C5": 1.49, "C5–H6": 1.11, "C5–O7": 1.45, "O7–H8": 0.98}, "bader_charge_e": -0.03, "bader_charges_e": {"C1": -0.1, "H2": 0.04, "H3": 0.04, "H4": 0.06, "C5": 0.32, "H6": 0.06, "O7": -1.01, "H8": 0.55}, "work_function_eV": {"clean": 5.43, "with_it": 4.68}, "d_band_centre_of_the_bonded_atoms_when_clean_eV": -1.77, "largest_move_of_a_slab_atom_Å": 0.15, "wavenumbers_cm-1": "852i 126 141 163 200 271 421 472 517 603 771 842 938 1006 1094 1143 1176 1285 1383 1955 2906 2934 3029 3436", "structure_Å": "C1 0.00 0.00 2.28; H2 -0.63 1.16 1.55; H3 -0.89 -0.58 2.56; H4 0.22 0.75 3.05; C5 1.19 -0.87 2.04; H6 1.25 -1.75 2.69; O7 2.36 -0.03 2.21; H8 3.15 -0.62 2.24; Rh(s) -0.16 0.56 0.13; Rh(s) 1.21 -1.74 0.14; Rh(s) 2.61 0.57 0.03"}}, "run_times": ["a search for a fragment's poses with the learned potential PET-MAD (72 atoms): 464 s on 16 vCPUs (AMD EPYC).", "a search for a step's saddles with the learned potential PET-MAD (72 atoms): 1,112 s on 16 vCPUs (AMD EPYC).", "rev-vdW-DF2 search for a saddle and its ends in our DFT code, with the learned potential PET-MAD choosing the steps, 2 runs (72 atoms): 537 to 1,124 s each on 16 vCPUs (AMD EPYC).", "rev-vdW-DF2 relaxation of a slab in our DFT code (64 atoms): 27 s on 16 vCPUs (AMD EPYC).", "rev-vdW-DF2 single point on a slab in our DFT code, with a search for lower electronic states, 3 runs (64 to 72 atoms): 18 to 427 s each on 16 vCPUs (AMD EPYC).", "r²SCAN+rVV10 single point on a slab in our DFT code, with a search for lower electronic states, 2 runs (64 to 72 atoms): 101 to 257 s each on 16 vCPUs (AMD EPYC).", "optB88-vdW single point on a slab in our DFT code, with a search for lower electronic states, 2 runs (64 to 72 atoms): 40 to 81 s each on 16 vCPUs (AMD EPYC).", "RPBE single point on a slab in our DFT code, with a search for lower electronic states, 2 runs (64 to 72 atoms): 29 to 67 s each on 16 vCPUs (AMD EPYC).", "searches for saddles and their ends with a learned potential, and not DFT (72 atoms): 21 s on one shared H100.", "rev-vdW-DF2 force constants of an adsorbate by finite differences in our DFT code, 2 runs (72 atoms): 528 to 569 s each on 16 vCPUs (AMD EPYC)."]}